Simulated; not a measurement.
{"formula": "CdZnNi2F8", "space_group": "Cmmm", "property": "Bader charges", "method": {"name": "r²SCAN+U (U = 2.4 eV on Ni), with Bader's analysis of the density", "program": "our DFT code", "known_error": "In our tests on over 100 crystals, our DFT code's and VASP's mean charges of an element differed by 0.01 e in the median, and by about 0.3 e at most, in perchlorates, where our DFT code's match a calculation with all the electrons."}, "notes": ["A Bader charge is not an oxidation state: in a salt it's usually smaller, and in an alloy it also counts how the atoms share the space.", "Our own script averages the atoms' charges, and gives any maximum of the density on a bond between two like atoms of a non-metal or metalloid to those atoms.", "The remaining notes are on the crystal's structure and ground state.", "In our tests on five chlorides and bromides, the gap in r²SCAN with a U was up to 1.5 eV too narrow. We have tested no fluoride, whose gap may be several eV too narrow.", "r²SCAN+U can choose the wrong magnetic order, or give one to a crystal that really has none."], "values": {"mean_charges_e": {"Cd": 1.52, "Zn": 1.53, "Ni": 1.51, "F": -0.76}, "mean_basin_volumes_Å3": {"Cd": 13.9, "Zn": 8.5, "Ni": 9.1, "F": 13.2}}, "structure": {"cell": {"a": 6.742, "b": 6.82, "c": 6.378}, "sites": [["Cd", "2a", 0, 0, 0], ["Zn", "2d", 0, 0, 0.5], ["Ni", "4l", 0, 0.5, 0.2581], ["F", "4i", 0, 0.3211, 0], ["F", "4j", 0, 0.3049, 0.5], ["F", "8o", 0.2052, 0, 0.2702]], "relaxed_in": "r²SCAN+U (U = 2.4 eV on Ni)", "starting_structure": "a calculated one from the Alexandria database"}, "ground_state": {"method": "r²SCAN+U", "program": "our DFT code", "energy_above_hull_meV_per_atom": 30, "magnetic_order": "antiferromagnetic"}, "run_times": {"this_property": ["Our DFT code, r²SCAN+U single point with Bader charges (24 atoms, 128 k-points, spin-polarised): 39 s on 16 vCPUs (Intel Xeon)."]}}